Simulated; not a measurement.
{"formula": "ZnMnSnF6", "space_group": "P-31c", "property": "relaxed structure and formation energy", "method": {"name": "r²SCAN+U (U = 1.7 eV on Mn)", "program": "dft", "known_error": "On oxides and halides with a U in our tests, it missed measured formation enthalpies by 0.03 eV per atom and volumes by 1% on average. Its competing phases and elements may have used any of our builds. Put on one zero, their energies agreed within 0.13 meV per atom in nine of ten, but about one magnetic run in fifty ended in another state."}, "notes": ["A learned potential took the relaxation's first steps, and DFT finished it. No distortion of lower symmetry was looked for, except any that an order of spins or orbitals brings, so the crystal may be unstable against one.", "The values with spin–orbit coupling rest on a further run, with no atom moved and the spins started along c. All the others leave it out.", "The hull is built from a list of measured and predicted phases of these elements, in the same method. Most of those were relaxed by a learned potential and then loosely by DFT, which in a few left the potential's cell as it was.", "The energies of the metals with a U, and of O₂, F₂ and Cl₂, each have a shift that is fitted to measured formation enthalpies.", "In our tests on fluorides of Cr and Co, the method favoured the metal's higher valence by about 0.2 eV per metal atom, which bears on the energy above the hull.", "Through its 6 F, Zn shares edges with 3 Mn, and corners with 6 Sn. Through its 6 F, Mn shares edges with 3 Zn, and corners with 6 Sn. Through its 6 F, Sn shares corners with 6 Zn and 6 Mn.", "The formation energy is relative to hcp Zn, Mn's fitted energy, grey Sn and F₂'s fitted energy.", "Our list of phases has no other structure of this formula, so none was compared.", "In our tests on five chlorides and bromides, the gap in r²SCAN with a U was up to 1.5 eV too narrow. We have tested no fluoride, whose gap may be several eV too narrow.", "r²SCAN+U can choose the wrong magnetic order, or give one to a crystal that really has none."], "caution": "Some of these results are doubtful; see the notes after them.", "structure": {"cell": {"a": 5.462, "c": 10.104}, "sites": [["Zn", "2c", "1/3", "2/3", 0.25], ["Mn", "2d", "2/3", "1/3", 0.25], ["Sn", "2b", 0, 0, 0], ["F", "12i", 0.0118, 0.3645, 0.1401]], "relaxed_in": "r²SCAN+U (U = 1.7 eV on Mn)", "before_relaxation": {"source": "a calculated one from the Alexandria database", "space_group": "P-31c", "cell": {"a": 5.543, "c": 10.235}, "sites": [["Zn", "2c", "1/3", "2/3", 0.25], ["Mn", "2d", "2/3", "1/3", 0.25], ["Sn", "2b", 0, 0, 0], ["F", "12i", 0.0099, 0.3619, 0.14]]}}, "values": {"formation_energy_eV_per_atom": -2.6, "energy_above_hull_meV_per_atom": 60, "band_gap_eV": 3.12, "gap_is_direct": false, "least_direct_gap_eV": 3.68, "density_g_per_cm3": 4.49, "volume_Å3_per_atom": 14.5, "magnetic_order": "ferromagnetic", "kind_of_order_is_decided_in_this_method": false, "net_moment_μB_per_formula_unit": 5.0, "formation_energy_with_spin_orbit_eV_per_atom": -2.595, "band_gap_with_spin_orbit_eV": 3.09, "dimensions_of_bonding": 3, "is_polar": false, "nearest_neighbours_Å": {"Zn–F": 2.04, "Mn–F": 2.12, "Sn–F": 2.42}, "neighbours": {"Zn": "6 F at 2.04 Å [ZnF₆ octahedron, angles 83 to 93°]", "Mn": "6 F at 2.12 Å [MnF₆ octahedron, angles 79 to 95°]", "Sn": "6 F at 2.42 Å [SnF₆ octahedron]", "F": "1 Zn at 2.04 Å, 1 Mn at 2.12 Å (Zn–F–Mn 99°) and 1 Sn at 2.42 Å"}, "shortest_distances_of_other_pairs_Å": {"Zn–Mn": 3.15}, "lowest_mixture_of_other_formulas": [{"formula": "ZnF2", "space_group": "P4_2/mnm", "share_of_atoms": 0.333, "formation_energy_eV_per_atom": -2.605, "structure_is_from": "the Materials Project"}, {"formula": "MnF2", "space_group": "P4_2/mnm", "share_of_atoms": 0.333, "formation_energy_eV_per_atom": -2.953, "structure_is_from": "the Materials Project"}, {"formula": "SnF2", "space_group": "Pbcn", "share_of_atoms": 0.333, "formation_energy_eV_per_atom": -2.42, "structure_is_from": "our own calculations"}], "energy_above_that_mixture_meV_per_atom": 60}, "notes_on_the_results": {"notes": ["The lowest orders that were compared lie within 1 meV per magnetic atom of each other, so in this method the crystal would order only below about 10 K, if at all, unless other pairs of spins couple more strongly.", "The SnF₂ in the mixture lies 4 meV per atom below a measured form, which is in space group C2/c (COD 1523455).", "The magnetic order is undecided, since the lowest states are too close to rank with confidence.", "The gap depends on the order: in r²SCAN+U and on the same k-points, another state, with opposed spins and no net moment, has a gap that is 0.27 eV wider.", "Occupations of the d shells' natural orbitals, out of 1 for each spin, with U = 1.7 eV on Mn: Mn, majority 1.00 × 3, 0.99 × 2 and minority 0.07 × 2, 0.02 × 3.", "The band gap is indirect, from a point near k = (0.66, −0.31, 0.48) to Γ. Both edges of the gap belong to the majority spin. The least direct gap within one spin lies at Γ. Here k is in the reciprocal axes of the conventional cell."]}, "run_times": {"relaxation_and_ground_state": ["The learned potential PET-OMat, first guess at the structure, which DFT may not use (18 atoms): 8 s on 4 vCPUs (AMD EPYC).", "r²SCAN+U single point, 5 runs (18 atoms, spin-polarised): from 12 s (48 k-points, light settings) to 18 s (96 k-points, light settings) on 4 vCPUs (AMD EPYC), summing to 77 s.", "r²SCAN+U single point, 4 runs (36 atoms, spin-polarised, light settings): from 7 s (50 k-points) to 18 s (48 k-points) on 16 vCPUs (AMD EPYC), summing to 48 s.", "r²SCAN+U relaxation, 3 runs (18 atoms, spin-polarised): from 13 s (48 k-points, 8 steps) to 19 s (196 k-points, 2 steps) on 16 vCPUs (AMD EPYC), summing to 50 s.", "r²SCAN+U single point with band energies, 3 runs (18 atoms, 196 k-points, spin-polarised): from 12 s (bands at 36 k-points) to 13 s (bands at 21 k-points) on 16 vCPUs (AMD EPYC), summing to 38 s.", "r²SCAN+U single point with band energies (18 atoms, 32 k-points, bands at 11 k-points, spin-polarised): 15 s on 4 vCPUs (AMD EPYC).", "r²SCAN+U+SOC single point with band energies (18 atoms, 32 k-points, bands at 11 k-points): 52 s on 16 vCPUs (AMD EPYC).", "Together these used 57 vCPU-minutes."]}}